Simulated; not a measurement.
{"formula": "EuLuCuS3", "space_group": "Cmcm", "property": "effective masses", "method": {"name": "r²SCAN without spin–orbit coupling or phonons, as the bare bands' conductivity masses, averaged over each edge's carriers at 300 K", "program": "The DFT code and BoltzTraP2 26.3.1", "known_error": "We have no test on magnets or on bands as narrow as its holes', whose masses depend strongly on the functional, and whose real carriers often hop as small polarons."}, "notes": ["A carrier's mass is the harmonic mean over directions.", "The distance to the next band is the least at one k-point, among the states within 0.1 eV of the edge.", "A density-of-states mass is that of one band with both spins which would hold as many carriers.", "Spin–orbit coupling on its heavy atoms can change the masses markedly.", "The moments are held in their order, which a real crystal may have lost at 300 K. Another order, even of nearly the same energy, can halve or double a heavy mass.", "Values are capped at 50 mₑ. A heavier mass is only rough, and the interpolation's noise can make it far too light.", "r²SCAN puts europium's filled 4f states too high, so the holes here may be theirs where a real crystal's aren't.", "Coordinates of k are in the reciprocal axes of the conventional cell.", "The remaining notes are on the crystal's structure and ground state.", "r²SCAN can make the volume of a compound of divalent Eu 5% too small.", "r²SCAN puts europium's filled 4f states too high, so the real gap may be much wider than r²SCAN's.", "r²SCAN can choose the wrong magnetic order, or give one to a crystal that really has none."], "caution": "Some of these results are doubtful; see the notes after them.", "values": {"electron_mass_mₑ": 0.83, "electron_masses_by_direction_mₑ": {"along a": 0.47, "along c": 1.3, "along b": 1.4}, "electron_density_of_states_mass_mₑ": 0.98, "effective_density_of_conduction_states_at_300_K_per_cm3": 2.4e+19, "conduction_bottom_at": "zone-boundary point k = (0, 1, 0)", "distance_to_the_next_conduction_band_of_its_spin_eV": 0.27, "distance_to_the_conduction_bottom_of_the_other_spin_eV": 0.01, "hole_mass_mₑ": "over 50", "hole_masses_by_direction_mₑ": {"along a": "over 50", "along b": "over 50", "along c": "over 50"}, "hole_density_of_states_mass_mₑ": 36, "effective_density_of_valence_states_at_300_K_per_cm3": 5.3e+21, "valence_top_at": "near k = (0, 0.49, 0)", "distance_to_the_next_valence_band_of_its_spin_eV": 0.0, "distance_to_the_valence_top_of_the_other_spin_eV": 1.31}, "structure": {"cell": {"a": 3.863, "b": 12.779, "c": 9.981}, "sites": [["Eu", "4c", 0, 0.2504, 0.25], ["Lu", "4a", 0, 0, 0], ["Cu", "4c", 0, 0.5269, 0.25], ["S", "4c", 0, 0.9225, 0.25], ["S", "8f", 0, 0.3631, 0.5664]], "relaxed_in": "r²SCAN", "starting_structure": "a calculated one from the Materials Project"}, "ground_state": {"method": "r²SCAN", "program": "dft", "energy_above_hull_meV_per_atom": 0, "magnetic_order": "ferromagnetic", "kind_of_order_is_decided_in_this_method": false}, "notes_on_the_results": {"notes": ["Holes, whose edge lies at a point near k = (0, 0.49, 0): 52 mₑ along a, 85 along b and 93 along c, with a harmonic mean of 72. Their density-of-states mass, that of one band with both spins which would hold as many carriers as all their valleys do, is 35.6 mₑ. At the edge's own wavevector, the next band of its spin lies 0.03 eV lower. Among the states within 0.1 eV of the edge, that vertical distance falls to zero. The other spin's edge lies about 1.31 eV lower.", "HSE06 puts the valence top at Γ, so the holes' masses may differ from these.", "The gap of these bands, 0.21 eV, is well under HSE06's, 1.53, so their edges may be other states than the real ones, or have other shapes.", "A check of the slopes at some points suggests that the interpolation makes the holes about 8% too heavy.", "The remaining notes are on the crystal's structure and ground state.", "The magnetic order is undecided, since the lowest states are too close to rank with confidence."]}, "run_times": {"this_property": ["r²SCAN single point with band energies, 6 runs (12 atoms, 160 k-points, spin-polarised): from 12 s (bands at 4 k-points) to 44 s (bands at 126 k-points) on 16 vCPUs, summing to 3.1 min.", "r²SCAN single point with band energies (12 atoms, 160 k-points, bands at 1 k-point, spin-polarised): 42 s on 4 vCPUs (Intel Xeon).", "BoltzTraP2, band interpolation and Boltzmann transport (12 atoms, 18 bands, 398 irreducible k-points): 31 s on 4 vCPUs (Intel Xeon).", "Together these used 54 vCPU-minutes."]}}